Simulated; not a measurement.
{"formula": "CaTi5O11", "space_group": "Pnma", "property": "Seebeck coefficient against doping and temperature", "of": {"carriers": "holes"}, "method": {"name": "Boltzmann equation at a constant relaxation time, on r²SCAN's bands with spin–orbit coupling", "program": "The DFT code and BoltzTraP2 26.3.1", "known_error": "In our only tests with gaps over 1 eV in r²SCAN, on three oxides and TiCoSb, whose gaps reach 2.2 eV, it fell short of all 14 measured coefficients, typically by a third. Our checks add no k-points between the lines that a note describes, so a value can occasionally be off by several times what they show, above all where many bands cross near an edge, as in a supercell."}, "notes": ["Each mass is that of one parabolic band with as many holes and the same conductivity or Seebeck coefficient.", "While one sign of carrier conducts, the coefficient depends on how the relaxation time changes with energy, and not on its length. The second set of values has scattering in proportion to the density of states, which in doped crystals missed measurements by more, nearly always falling short, and sometimes had the wrong sign.", "Doping only moves the Fermi level in the static crystal's bands, which is crude at 10²¹ per cm³. Phonon drag and polarons are left out, and whether the crystal can be so doped or so heated isn't calculated.", "The remaining notes are on the crystal's structure and ground state.", "In a wide-gap oxide of Ti, V, Nb, Ta, Mo or W, the gap in r²SCAN is typically 0 to 15% below the measured edge of absorption, by our tests."], "caution": "Some of these results are doubtful; see the notes after them.", "structure": {"cell": {"a": 12.047, "b": 17.791, "c": 3.767}, "sites": [["Ca", "4c", 0.1191, 0.25, 0.0066], ["Ti", "4c", 0.4067, 0.25, 0.9729], ["Ti", "8d", 0.0668, 0.0775, 0.5004], ["Ti", "8d", 0.2283, 0.5752, 0.5007], ["O", "4c", 0.4235, 0.25, 0.5015], ["O", "8d", 0.0456, 0.1779, 0.5013], ["O", "8d", 0.0793, 0.5452, 0.5003], ["O", "8d", 0.1063, 0.0765, 0.0007], ["O", "8d", 0.2097, 0.675, 0.4993], ["O", "8d", 0.2403, 0.0544, 0.5006]], "relaxed_in": "r²SCAN", "starting_structure": "a calculated one from the Materials Cloud three-dimensional crystals database, as copied in the data set Massive Atomic Diversity"}, "values": {"net_doping_per_cm3": [1e+18, 1e+19, 1e+20, 1e+21], "seebeck_coefficient_microvolt_per_K": {"300 K": [745, 547, 348, 144], "600 K": [794, 595, 397, 197], "900 K": [822, 623, 424, 224]}, "seebeck_coefficient_with_scattering_by_density_of_states_microvolt_per_K": {"300 K": [779, 580, 381, 172], "600 K": [799, 601, 402, 193], "900 K": [814, 616, 417, 213]}, "seebeck_coefficient_by_axis_microvolt_per_K": {"a": {"300 K": [661, 463, 264, 70], "600 K": [789, 591, 396, 232], "900 K": [890, 691, 495, 310]}, "b": {"300 K": [null, null, null, null], "600 K": [null, null, null, null], "900 K": [null, null, null, null]}, "c": {"300 K": [746, 548, 349, 144], "600 K": [793, 594, 396, 195], "900 K": [820, 621, 423, 222]}}, "conductivity_over_relaxation_time_1e18_per_ohm_m_s": {"300 K": [0.0042, 0.042, 0.42, 4.2], "600 K": [0.0043, 0.043, 0.43, 4.3], "900 K": [0.0042, 0.042, 0.42, 4.2]}, "conductivity_over_relaxation_time_by_axis_1e18_per_ohm_m_s": {"a": {"300 K": [7.1e-05, 0.0007, 0.0066, 0.038], "600 K": [4.6e-05, 0.00046, 0.0045, 0.041], "900 K": [5.3e-05, 0.00053, 0.0053, 0.056]}, "b": {"300 K": [null, null, null, null], "600 K": [null, null, null, null], "900 K": [null, null, null, null]}, "c": {"300 K": [0.012, 0.12, 1.2, 12], "600 K": [0.012, 0.12, 1.2, 12], "900 K": [0.012, 0.12, 1.2, 12]}}, "fermi_level_below_the_valence_band_top_eV": {"300 K": [-0.17, -0.12, -0.05, 0.02], "600 K": [-0.38, -0.26, -0.14, 0.0], "900 K": [-0.6, -0.42, -0.24, -0.04]}, "conductivity_mass_in_electron_masses": {"300 K": [6.7, 6.7, 6.7, 6.8], "600 K": [6.6, 6.6, 6.6, 6.6], "900 K": [6.7, 6.7, 6.7, 6.7]}, "seebeck_mass_in_electron_masses": {"300 K": [7.0, 7.0, 6.9, 5.7], "600 K": [5.1, 5.1, 5.1, 4.7], "900 K": [4.2, 4.2, 4.2, 3.9]}, "highest_power_factor_over_relaxation_time_1e10_W_per_m_K2_s": {"300 K": 9.1, "600 K": 17, "900 K": 21}, "doping_at_that_power_factor_per_cm3": {"300 K": 7e+20, "600 K": 1e+21, "900 K": 1e+21}, "seebeck_coefficient_at_that_power_factor_microvolt_per_K": {"300 K": 182, "600 K": 197, "900 K": 224}, "gap_of_these_bands_eV": 3.02}, "ground_state": {"method": "r²SCAN", "program": "dft", "energy_above_hull_meV_per_atom": 1, "magnetic_order": "none"}, "notes_on_the_results": {"notes": ["The holes are so heavy that they may hop rather than move in bands, which the calculation assumes.", "The bands have a gap of 3.02 eV, against a gap of 3.02 eV without spin–orbit coupling.", "The sums count the calculated bands' states within 1.2 eV of the band edges, with BoltzTraP2's limit on the Fermi function's argument (fd._FD_XMAX) set to 60. For the second set, our script finds the mean squared velocity at each energy in bins of 0.005 meV, on up to eight randomly shifted k-meshes.", "BoltzTraP2 interpolated the bands from 162 k-points that symmetry leaves distinct, and misses further points near the edges by about 2 meV. The crystal's lattice planes lie up to 17.8 Å apart, so each k-point near a band edge was put on a line of 16 across the zone, at right angles to those planes. As a check, the sums were repeated with lines of half as many, and with a Fourier series that is smoother from one line to the next, each time with other random shifts. That changes the given tables of Seebeck coefficients and conductivities by 5% or less, with a coefficient's size taken as at least 86 μV/K and at most 500. Any that it changes by over 5%, or doesn't give, is null, as is an axis's coefficient wherever its conductivity is. So is any mass or power factor that rests on one, or itself changes by over 10%, or whose best doping isn't settled.", "The values without an axis are for grains of all orientations side by side. It can conduct under 5% as well along a and along b as it does at best, so the coefficient there is of little use.", "The highest power factor is sought among the dopings of 10¹⁷ to 10²¹ per cm³ that give the coefficient the carriers' own sign, and leave the Fermi level within 0.5 eV of the gap. At 600 and 900 K it is still rising at one of those limits."]}, "run_times": {"this_property": ["r²SCAN+SOC single point with band energies, 2 runs (68 atoms, 12 k-points): 2.0 min (bands at 18 k-points) and 6.2 min (bands at 56 k-points) on 16 vCPUs (AMD EPYC).", "r²SCAN+SOC single point with band energies, 2 runs (68 atoms, 12 k-points, bands at 67 k-points): 6.4 to 6.7 min each on 16 vCPUs (Intel Xeon).", "BoltzTraP2, band interpolation and Boltzmann transport, 3 runs (68 atoms, 69 bands): from 64 s (90 irreducible k-points) to 92 s (162 irreducible k-points) on 4 vCPUs (AMD EPYC), summing to 3.9 min.", "Together these used 5.9 vCPU-hours."]}}